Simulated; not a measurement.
{"formula": "YIrAl5", "space_group": "P4/mmm", "property": "electron–phonon coupling and superconductivity", "method": {"name": "Harmonic phonons and their coupling to the electrons by linear response in r²SCAN, without spin–orbit coupling, and then the isotropic Eliashberg equations, with an assumed μ* of 0.13, the conventional value (arXiv:cond-mat/9604124), which we take at the phonons' root mean square energy", "program": "dft", "known_error": "In our tests on 39 superconductors it gave 0.3 to 5.5 times the measured transition temperature, and typically 1.3 times, on 20 its λ was typically 1.5 times the value inferred from experiment, and a few metals that hardly superconduct, or don't, got transitions of up to 12 K."}, "notes": ["The mesh of phonons stands for a supercell 13 Å wide. The electrons' smearing of 0.4 eV, with which the phonons were calculated, can hide a weak charge-density wave. For the sums over the Fermi surface, the phonons and their coupling were interpolated onto a much denser mesh.", "Spin–orbit coupling is left out, which may matter with Ir.", "A transition temperature of zero means that none was found down to 0.1 K."], "caution": "Some of these results are doubtful; see the notes after them.", "structure": {"cell": {"a": 4.282, "c": 6.9}, "sites": [["Y", "1a", 0, 0, 0], ["Ir", "1b", 0, 0, 0.5], ["Al", "1c", 0.5, 0.5, 0], ["Al", "4i", 0, 0.5, 0.3061]], "relaxed_in": "r²SCAN", "starting_structure": "a calculated one from the Alexandria database"}, "values": {"electron_phonon_coupling_lambda": 0.25, "lambda_by_the_element_that_moves": {"Y": 0.04, "Ir": 0.06, "Al": 0.16}, "three_lowest_branches_share_of_lambda_percent": 26, "most_strongly_coupled_share_of_the_zone_that_gives_half_of_lambda_percent": 43, "superconducting_temperature_K": 0.0, "superconducting_temperature_at_other_mu_star_K": {"0.10": 0, "0.16": 0}, "superconducting_temperature_anisotropic_K": 0.0, "sommerfeld_coefficient_with_phonon_enhancement_mJ_per_K2_per_mol_of_formula_units": 4.8, "states_of_both_spins_at_fermi_level_per_eV_per_atom": 0.23, "plasma_energy_eV": 4.7, "root_mean_square_fermi_speed_1e6_m_per_s": 0.81, "coupling_weighted_logarithmic_mean_phonon_energy_meV": 21, "coupling_weighted_root_mean_square_phonon_energy_meV": 26, "lambda_times_mean_square_phonon_energy_meV2": 170, "phonon_energy_below_which_half_of_lambda_lies_meV": 22, "highest_phonon_energy_meV": 50}, "ground_state": {"method": "r²SCAN", "program": "dft", "energy_above_hull_meV_per_atom": 25, "magnetic_order": "none"}, "notes_on_the_results": {"notes": ["With an eighth of the points on the mesh for the Fermi surface, λ comes out within 1%. The full mesh's density of states is within 3% of the converged one. The phonons' own mesh wasn't refined. At q = (0.5, 0, 0), q = (0.5, 0, 0.5), q = (0.5, 0.5, 0) and q = (0.5, 0.5, 0.5) in the reciprocal axes of the cell that is given, where a distortion would double the primitive cell, the phonons are merely interpolated, so an instability there could be missed."]}, "run_times": {"this_property": ["r²SCAN single point, 2 runs (7 atoms): 6 s (72 k-points) and 12 s (640 k-points) on 4 vCPUs (Intel Xeon).", "r²SCAN relaxation (7 atoms, 294 k-points, 3 steps): 15 s on 4 vCPUs (Intel Xeon).", "r²SCAN DFPT electron–phonon coupling with its ground state, Boltzmann resistivity and Eliashberg equations (7 atoms, 486 k-points, 18-point q-mesh, 9,216-point fine k- and q-mesh): 4.7 min on 60 vCPUs (Intel Xeon).", "Together these used 4.7 vCPU-hours."]}}